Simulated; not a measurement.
{"formula": "SrSiTeO6", "space_group": "P312", "property": "surface energy and band edges", "of": {"face": "(1 1 -2 0)", "termination": "O, with O at 0.14 Å and O at 0.43 Å beneath it as cut"}, "method": {"name": "r²SCAN on a slab, with HSE06 for the band edges that are marked so", "program": "dft", "known_error": "In our tests on ten faces, ionisation energies were on average 0.4 eV off in HSE06 and 0.8 in r²SCAN, and up to 1.1 and 1.7 too low (MgO), and seven faces' affinities 0.3 and 0.4 eV off on average, and up to 0.9 and 1.2; the surface energy is untested."}, "notes": ["The band edges are the crystal's own, and leave out the face's states in the gap.", "The cut breaks 4.3 Si–O (1.80 Å), 4.3 Sr–O (2.53 Å) and 4.3 Te–O (1.93 Å) bonds per nm², for the two new faces together.", "The slab is bare and stoichiometric. A learned potential (PET-OMat) chose its cut and starting positions, from which r²SCAN relaxed it, with its middle held. A reconstruction may have been missed.", "The values leave out spin–orbit coupling.", "The remaining notes are on the crystal's structure and ground state.", "The gap in r²SCAN is typically 20 to 30% too narrow, by our tests."], "caution": "Some of these results are doubtful; see the notes after them.", "values": {"surface_energy_J_per_m2": 1.26, "ionisation_energy_eV": 8.0, "electron_affinity_eV": 3.74, "ionisation_energy_hse06_eV": 8.83, "electron_affinity_hse06_eV": 3.41, "gap_at_face_eV": 2.37, "filled_surface_states_above_valence_top_eV": 1.13, "empty_surface_states_below_conduction_bottom_eV": 0.77, "tensile_surface_stress_averaged_over_directions_N_per_m": 1.1, "outer_atoms_move_out_from_slab_middle_A": {"O": 0.1}}, "structure": {"cell": {"a": 4.952, "c": 5.44}, "sites": [["Sr", "1a", 0, 0, 0], ["Si", "1d", "1/3", "2/3", 0.5], ["Te", "1f", "2/3", "1/3", 0.5], ["O", "6l", 0.0187, 0.3912, 0.6915]], "relaxed_in": "r²SCAN", "starting_structure": "a calculated one, made by putting other elements into a structure from the Materials Project or the Crystallography Open Database and relaxing it with the learned potential PET-OMat", "slab": {"atoms": 72, "thickness_A": 19.8, "surface_cell": {"a": 5.44, "b": 8.58, "gamma": 90.0}}}, "ground_state": {"method": "r²SCAN", "program": "dft", "energy_above_hull_meV_per_atom": 9, "magnetic_order": "none"}, "notes_on_the_results": {"notes": ["The face's states suggest that broken Si–O bonds are left dangling, and a face that rebonds can have a far lower energy and other band edges."]}, "run_times": {"this_property": ["The learned potential PET-OMat, first guess at the structure, which DFT may not use (9 atoms): 9 s on 4 vCPUs (Intel Xeon).", "The learned potential PET-OMat, screening and relaxations of candidate slabs, 5 runs (at most 128 atoms): from 87 s (1 face) to 11 min (13 faces) on 16 vCPUs, summing to 20 min.", "r²SCAN single point, 11 runs: from 13 s (54 atoms, 6 k-points, cell with vacuum) to 2.6 min (90 atoms, 60 k-points, cell with vacuum) on 16 vCPUs (AMD EPYC), summing to 9.7 min.", "r²SCAN single point, 4 runs: from 13 s (9 atoms, 120 k-points) to 38 s (54 atoms, 4 k-points, cell with vacuum) on 4 vCPUs (AMD EPYC), summing to 1.7 min.", "r²SCAN single point, 5 runs: from 9 s (9 atoms, 126 k-points) to 2.4 min (9 atoms, 1,760 k-points) on 4 vCPUs, summing to 4.6 min.", "r²SCAN relaxation in a fixed cell, 5 runs (cell with vacuum): from 31 s (72 atoms, 6 k-points, 6 steps) to 1.8 min (81 atoms, 6 k-points, 8 steps) on 16 vCPUs, summing to 4.1 min.", "r²SCAN single point with band energies, 3 runs (cell with vacuum): from 74 s (72 atoms, 15 k-points, bands at 22 k-points) to 79 s (81 atoms, 9 k-points, bands at 16 k-points) on 16 vCPUs (AMD EPYC), summing to 3.8 min.", "r²SCAN single point with band energies, 2 runs (9 atoms, bands at 1 k-point): 5 s (4×4×4 k-mesh) and 7 s (81 k-points) on 4 vCPUs (AMD EPYC).", "HSE06 single point with band energies (9 atoms, 4×4×4 k-mesh, bands at 3 k-points): 11 s on 16 vCPUs (AMD EPYC).", "HSE06 single point, 3 runs (cell with vacuum): from 65 s (54 atoms, 4 k-points) to 94 s (54 atoms, 6 k-points) on 16 vCPUs, summing to 3.8 min.", "r²SCAN relaxation in a fixed cell (45 atoms, 6 k-points, cell with vacuum, 7 steps): 2.0 min on 4 vCPUs (Intel Xeon).", "Together these used 12 vCPU-hours.", "These runs were for 5 cuts of its faces together."]}}